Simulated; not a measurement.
{"material": "Pt(111) on V-ended SrVO₃(001) (cubic perovskite structure)", "family": "metal films on ceramics with which they would react", "design": {"metal": "Pt(111)", "substrate": "SrVO3(001):V"}, "interface": "Pt(111) on V-ended SrVO₃(001) (cubic perovskite structure)", "metal_structure": "fcc", "model": "A clean film on a clean face, at 0 K. It is strained to a common cell with at least six of its atoms to a layer, and never to a smaller one or a multiple of that, even where the two lattices match, so it usually meets the face at many different sites. The work of adhesion is the work to part them, or twice the metal's surface energy if that is less. The contact angle follows from it by the Young–Dupré equation.", "method": "r²SCAN+rVV10 with PAW at 450 eV, in the DFT code. The learned potential PET-MAD searched for the face's reconstruction and the film's placing, and DFT relaxed the lowest that it found, with the ceramic's lower half held and the film's outer layers rigid. There is no dipole correction. Each material's crystal and surface energy, and an insulator's band edges, were calculated once beforehand, and aren't among this design's timed runs.", "check_against_measurements": {"summary": "This method failed its check. On 45 pairs that would react, changes in the work of adhesion were 1.3 J/m² from those of liquid drops, mostly read at second hand, where 0.45 was allowed and predicting none gives 0.94. Under half of the large changes had the right sign. The drops' works were divided by 0.78, for temperature. A real drop lies on the products of its reaction, while this film lies on the unreacted crystal. The angle was not scored, and the height and any barrier are unchecked.", "properties": {}}, "warnings": ["This face's ending names its highest atoms, or an ionic crystal's highest cation, which needn't make up its whole outer plane."], "caution": "Some of these results are doubtful; see the notes after them.", "work_of_adhesion_J_per_m2": 1.12, "work_to_part_J_per_m2": 1.12, "work_to_part_before_sides_relax_J_per_m2": 2.22, "work_to_part_by_PET_MAD_J_per_m2": 0.76, "given_back_as_sides_relax_J_per_m2": {"film": 0.35, "ceramic": 0.75}, "contact_angle_degrees": 118, "metal_surface_energy_J_per_m2": 2.1, "ceramic_surface_energy_mean_of_both_faces_J_per_m2": 1.51, "first_layer_above_highest_ceramic_atom_angstrom": 2.27, "first_layer_to_nearest_ceramic_atom": {"Pt–Sr": {"least_angstrom": 4.56, "mean_angstrom": 4.73, "film_atoms": 12, "film_atoms_near_the_least": 11, "near_means_within_angstrom": 0.35}, "Pt–O": {"least_angstrom": 2.55, "mean_angstrom": 2.91, "film_atoms": 12, "film_atoms_near_the_least": 4, "near_means_within_angstrom": 0.35}, "Pt–V": {"least_angstrom": 2.51, "mean_angstrom": 2.92, "film_atoms": 12, "film_atoms_near_the_least": 4, "near_means_within_angstrom": 0.35}}, "in_the_top_angstrom_of_a_cell_of_the_bare_face": "2 O and 1 V", "area_angstrom2": 72.9, "film_principal_strains": [-0.0275, -0.0642], "angle_as_laid_between_film_shortest_in_plane_bond_and_face_shortest_repeat_degrees": 14.0, "k_mesh": [5, 2, 1], "crystals": ["SrVO₃ is indexed in Pm-3m, with a = 3.818 Å, as DFT relaxed it. It started from the Crystallography Open Database's entry 1512117, which PET-MAD relaxed first."], "structure_relaxed_by_PET_MAD": {"cell_angstrom": [[3.818, 3.818, 0.0], [-11.453, 7.636, 0.0], [0.0, 0.0, 30.5]], "elements": ["Sr", "Sr", "Sr", "Sr", "Sr", "O", "O", "O", "O", "O", "V", "V", "V", "V", "V", "O", "O", "O", "O", "O", "O", "O", "O", "O", "O", "Sr", "Sr", "Sr", "Sr", "Sr", "O", "O", "O", "O", "O", "V", "V", "V", "V", "V", "O", "O", "O", "O", "O", "O", "O", "O", "O", "O", "Sr", "Sr", "Sr", "Sr", "Sr", "O", "O", "O", "O", "O", "V", "V", "V", "V", "V", "O", "O", "O", "O", "O", "O", "O", "O", "O", "O", "Pt", "Pt", "Pt", "Pt", "Pt", "Pt", "Pt", "Pt", "Pt", "Pt", "Pt", "Pt", "Pt", "Pt", "Pt", "Pt", "Pt", "Pt", "Pt", "Pt", "Pt", "Pt", "Pt", "Pt", "Pt", "Pt", "Pt", "Pt", "Pt", "Pt", "Pt", "Pt", "Pt", "Pt", "Pt", "Pt", "Pt", "Pt", "Pt", "Pt", "Pt", "Pt", "Pt", "Pt", "Pt", "Pt", "Pt", "Pt"], "positions_angstrom": [[-7.636, 7.636, 5.658], [-3.818, 3.818, 5.658], [-3.818, 7.636, 5.658], [0.0, 0.0, 5.658], [0.0, 3.818, 5.658], [-5.726, 9.545, 5.5], [-1.909, 5.727, 5.5], [-5.726, 5.727, 5.5], [1.909, 1.909, 5.5], [-1.909, 1.909, 5.5], [-5.726, 9.545, 7.398], [-1.908, 5.727, 7.398], [-5.726, 5.727, 7.398], [-9.544, 9.545, 7.398], [-1.908, 1.909, 7.398], [-7.636, 9.545, 7.411], [-3.818, 5.727, 7.411], [-7.636, 5.727, 7.411], [0.0, 1.909, 7.411], [0.0, 5.727, 7.411], [-5.726, 7.636, 7.411], [-1.908, 3.818, 7.411], [-5.726, 3.818, 7.411], [-9.544, 7.636, 7.411], [1.909, 3.818, 7.411], [-7.636, 7.636, 9.326], [-3.818, 3.818, 9.326], [-3.818, 7.636, 9.326], [0.0, 0.0, 9.326], [0.0, 3.818, 9.326], [-5.727, 9.545, 9.326], [-1.909, 5.727, 9.326], [-5.727, 5.727, 9.326], [1.909, 1.909, 9.326], [-1.909, 1.909, 9.326], [-5.728, 9.548, 11.242], [-1.906, 5.726, 11.243], [-5.724, 5.73, 11.29], [1.906, 1.908, 11.251], [-1.911, 1.908, 11.251], [-7.634, 9.546, 11.241], [-3.797, 5.727, 11.221], [-7.644, 5.734, 11.215], [-0.003, 1.907, 11.256], [0.0, 5.721, 11.232], [-5.726, 7.655, 11.219], [-1.907, 3.82, 11.243], [-5.719, 3.81, 11.215], [-9.55, 7.636, 11.231], [1.907, 3.816, 11.257], [-7.65, 7.584, 13.206], [-3.87, 3.805, 13.211], [-3.823, 7.63, 13.211], [-11.462, 7.578, 13.182], [-0.06, 3.81, 13.186], [-5.7, 9.583, 13.189], [-1.867, 5.756, 13.195], [-5.706, 5.748, 13.027], [1.937, 1.89, 13.183], [-1.928, 1.942, 13.186], [-5.861, 9.359, 15.14], [-2.098, 5.602, 15.149], [-5.902, 5.562, 15.497], [-9.718, 9.435, 15.069], [-2.018, 1.735, 15.072], [-7.557, 9.573, 15.103], [-3.8, 5.758, 14.993], [-7.536, 5.78, 15.001], [0.006, 1.91, 14.982], [0.092, 5.763, 15.124], [-5.696, 7.653, 14.996], [-1.879, 3.904, 15.12], [-5.677, 3.926, 15.004], [-9.51, 7.723, 15.112], [1.909, 3.822, 14.978], [-2.801, 8.671, 17.771], [-9.78, 17.577, 17.622], [-5.353, 9.326, 17.619], [-0.891, 10.591, 17.765], [-11.704, 15.68, 17.909], [-8.536, 12.5, 17.728], [-4.085, 13.764, 17.892], [-3.436, 11.225, 17.904], [-11.069, 13.12, 17.883], [-6.607, 14.388, 17.735], [-5.996, 11.848, 17.895], [-9.153, 15.032, 17.892], [-2.248, 10.533, 20.319], [-13.084, 15.626, 20.311], [-4.796, 11.17, 20.324], [-4.166, 8.62, 20.233], [-11.16, 17.538, 20.247], [-7.974, 14.36, 20.278], [-7.346, 11.814, 20.291], [-2.877, 13.08, 20.29], [-10.526, 14.998, 20.337], [-9.885, 12.449, 20.28], [-5.434, 13.724, 20.309], [-8.623, 16.906, 20.293], [-1.689, 12.511, 22.733], [-1.052, 9.966, 22.733], [-4.234, 13.147, 22.733], [-3.598, 10.602, 22.733], [-2.961, 8.057, 22.733], [-7.415, 16.329, 22.733], [-6.779, 13.784, 22.733], [-6.143, 11.238, 22.733], [-9.961, 16.965, 22.733], [-9.324, 14.42, 22.733], [-8.688, 11.875, 22.733], [-11.87, 15.056, 22.733], [-2.537, 9.542, 25.0], [-9.536, 18.45, 25.0], [-5.082, 10.178, 25.0], [-0.628, 11.451, 25.0], [-11.445, 16.541, 25.0], [-8.264, 13.36, 25.0], [-3.81, 14.632, 25.0], [-3.173, 12.087, 25.0], [-10.809, 13.996, 25.0], [-6.355, 15.268, 25.0], [-5.718, 12.723, 25.0], [-8.9, 15.905, 25.0]]}, "structure_relaxed_by_DFT": {"cell_angstrom": [[3.818, 3.818, 0.0], [-11.453, 7.636, 0.0], [0.0, 0.0, 30.5]], "elements": ["Sr", "Sr", "Sr", "Sr", "Sr", "O", "O", "O", "O", "O", "V", "V", "V", "V", "V", "O", "O", "O", "O", "O", "O", "O", "O", "O", "O", "Sr", "Sr", "Sr", "Sr", "Sr", "O", "O", "O", "O", "O", "V", "V", "V", "V", "V", "O", "O", "O", "O", "O", "O", "O", "O", "O", "O", "Sr", "Sr", "Sr", "Sr", "Sr", "O", "O", "O", "O", "O", "V", "V", "V", "V", "V", "O", "O", "O", "O", "O", "O", "O", "O", "O", "O", "Pt", "Pt", "Pt", "Pt", "Pt", "Pt", "Pt", "Pt", "Pt", "Pt", "Pt", "Pt", "Pt", "Pt", "Pt", "Pt", "Pt", "Pt", "Pt", "Pt", "Pt", "Pt", "Pt", "Pt", "Pt", "Pt", "Pt", "Pt", "Pt", "Pt", "Pt", "Pt", "Pt", "Pt", "Pt", "Pt", "Pt", "Pt", "Pt", "Pt", "Pt", "Pt", "Pt", "Pt", "Pt", "Pt", "Pt", "Pt"], "positions_angstrom": [[-7.636, 7.636, 5.658], [-3.818, 3.818, 5.658], [-3.818, 7.636, 5.658], [0.0, 0.0, 5.658], [0.0, 3.818, 5.658], [-5.726, 9.545, 5.5], [-1.909, 5.727, 5.5], [-5.726, 5.727, 5.5], [1.909, 1.909, 5.5], [-1.909, 1.909, 5.5], [-5.726, 9.545, 7.398], [-1.908, 5.727, 7.398], [-5.726, 5.727, 7.398], [-9.544, 9.545, 7.398], [-1.908, 1.909, 7.398], [-7.636, 9.545, 7.411], [-3.818, 5.727, 7.411], [-7.636, 5.727, 7.411], [0.0, 1.909, 7.411], [0.0, 5.727, 7.411], [-5.726, 7.636, 7.411], [-1.908, 3.818, 7.411], [-5.726, 3.818, 7.411], [-9.544, 7.636, 7.411], [1.909, 3.818, 7.411], [-7.636, 7.636, 9.326], [-3.818, 3.818, 9.326], [-3.818, 7.636, 9.326], [0.0, 0.0, 9.326], [0.0, 3.818, 9.326], [-5.727, 9.545, 9.326], [-1.909, 5.727, 9.326], [-5.727, 5.727, 9.326], [1.909, 1.909, 9.326], [-1.909, 1.909, 9.326], [-5.732, 9.545, 11.218], [-1.907, 5.72, 11.217], [-5.732, 5.72, 11.275], [1.913, 1.902, 11.233], [-1.913, 1.91, 11.231], [-7.636, 9.547, 11.227], [-3.807, 5.717, 11.224], [-7.646, 5.725, 11.213], [0.0, 1.903, 11.257], [0.003, 5.72, 11.22], [-5.735, 7.646, 11.228], [-1.904, 3.814, 11.224], [-5.727, 3.806, 11.212], [-9.548, 7.636, 11.222], [1.906, 3.814, 11.259], [-7.662, 7.563, 13.181], [-3.884, 3.791, 13.175], [-3.841, 7.605, 13.165], [-11.461, 7.576, 13.175], [-0.054, 3.803, 13.169], [-5.722, 9.6, 13.173], [-1.854, 5.726, 13.163], [-5.722, 5.727, 13.041], [1.962, 1.88, 13.181], [-1.929, 1.956, 13.173], [-5.864, 9.307, 15.078], [-2.129, 5.581, 15.071], [-5.931, 5.508, 15.374], [-9.703, 9.434, 15.045], [-2.02, 1.748, 15.035], [-7.576, 9.556, 15.1], [-3.833, 5.706, 14.942], [-7.594, 5.724, 14.944], [0.025, 1.931, 14.954], [0.084, 5.722, 15.126], [-5.741, 7.608, 14.939], [-1.891, 3.866, 15.081], [-5.714, 3.844, 14.937], [-9.538, 7.719, 15.156], [1.94, 3.841, 14.95], [-2.831, 8.535, 17.649], [-9.828, 17.451, 17.54], [-5.371, 9.175, 17.544], [-0.929, 10.44, 17.596], [-11.736, 15.535, 17.731], [-8.567, 12.358, 17.623], [-4.116, 13.613, 17.708], [-3.462, 11.078, 17.71], [-11.108, 12.979, 17.685], [-6.641, 14.248, 17.623], [-6.023, 11.698, 17.682], [-9.194, 14.888, 17.686], [-2.24, 10.555, 20.136], [-13.082, 15.647, 20.137], [-4.792, 11.195, 20.133], [-4.166, 8.643, 20.091], [-11.154, 17.554, 20.082], [-7.97, 14.376, 20.107], [-7.343, 11.833, 20.098], [-2.873, 13.102, 20.113], [-10.526, 15.013, 20.147], [-9.887, 12.471, 20.116], [-5.427, 13.742, 20.121], [-8.623, 16.916, 20.102], [-1.692, 12.589, 22.541], [-1.056, 10.044, 22.541], [-4.237, 13.225, 22.541], [-3.601, 10.68, 22.541], [-2.965, 8.135, 22.541], [-7.419, 16.407, 22.541], [-6.782, 13.861, 22.541], [-6.146, 11.316, 22.541], [-9.964, 17.043, 22.541], [-9.328, 14.498, 22.541], [-8.692, 11.952, 22.541], [-11.873, 15.134, 22.541], [-2.54, 9.619, 24.807], [-9.54, 18.528, 24.807], [-5.086, 10.256, 24.807], [-0.632, 11.528, 24.807], [-11.449, 16.619, 24.807], [-8.267, 13.437, 24.807], [-3.813, 14.71, 24.807], [-3.177, 12.165, 24.807], [-10.812, 14.074, 24.807], [-6.358, 15.346, 24.807], [-5.722, 12.801, 24.807], [-8.904, 15.982, 24.807]]}, "notes_on_the_results": {"known_limit": "The work to part is the strained film's, while the metal's surface energy is the unstrained one. The contact angle, the cap on the work of adhesion and any interface energy therefore mix the two, and may be biased where the strain changes the film's area by over 5%, as it does in this cell. The size of that bias wasn't calculated. There is no Hubbard U, and no spin unless the metal is a magnet, so the oxide's metal ions at the cut face may be poorly described. ", "warnings": ["The ceramic's top, from which the height is taken, is at its highest V, and 0.32 Å above the bare face's. Of the atoms in its outer 1 Å, 4 of 5 V have risen by 0.11 to 0.43 Å, 1 of 10 O has risen by 0.11 Å and 4 of 10 O have sunk by 0.11 Å. The rest have kept their heights within 0.1 Å.", "Relaxed from where they part, the two sides would give 1.44 J/m². The work to part is less, since a side lies lower when it's relaxed as it was first made.", "By PET-MAD's energies of known phases, these two would react, by 0.07 eV an atom. This is their contact before any new phase has grown."]}, "run_times": ["search of a film's placings with PET-MAD (123 atoms): 189 s on 16 vCPUs (AMD EPYC).", "r²SCAN+rVV10 relaxation of a slab, 5 runs (48 to 123 atoms): 105 to 1,225 s each on 16 vCPUs (Intel Xeon)."]}